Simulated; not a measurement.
{"material": "amorphous SiO₂/largely crystalline HfO₂ with an oxide layer of 50% Lu and 50% Y", "family": "dipole layers between amorphous silica and largely crystalline hafnia", "design": {"dopant": "Lu", "codopant": "Y", "share": 50}, "added_cations_1e14_per_cm2": {"Lu": 3.63, "Y": 3.63}, "method": "Learned potentials made this structure. NEP89 quenched the two films, and PET-MAD relaxed them, and then, with every mass set to 25 u, melted the middle of the stack at 5000 K, held it at 3200 K for 4.5 ps, cooled it to 1400 K in 9 ps and then to 100 K, and relaxed it. r²SCAN at 500 eV (PAW, Γ point, dipole correction) then relaxed it for up to 12 steps, towards 0.12 eV/Å. Atoms tagged 0 stayed where the potentials put them, and those tagged 2 moved as one body. The undoped stacks' and crystalline oxides' values were calculated beforehand in the DFT code, with the same PAW files. A threshold shift is the vacuum step of a blank, which is the same stack with a layer of HfO₂, less this stack's.", "check_against_measurements": "This method missed its check: for six elements, differences between mean shifts were 0.32 V off, where 0.25 was allowed and predicting no change gives 0.44. That supports a large change's direction, and not its size. The other quantities are unchecked. No measured shift was compared for Lu. Measured with Y alone, in other stacks: −0.14 V for 0.1 nm of its oxide, and −0.22 V for 0.7 nm (Zheng et al., IEEE Transactions on Electron Devices, 2022).", "limits": "There is no silicon channel, gate metal or fixed charge, and the layer was put at the interface by hand. The potentials have no explicit long-range electrostatics. PET-MAD's energies favour large dipoles more than r²SCAN's do, so it probably exaggerates differences between layers. The slab's free faces can set its gap. The melt's height is fixed by an assumed volume for each oxide, which the added thickness mostly repeats.", "note": "This is one small glass. Its step scatters from glass to glass by 0.6 to 1.2 V, depending on the layer, so only the mean of many is a prediction. A state's shares are as the DFT code divides it among the atoms, and another division would give other shares.", "zero_of_the_shifts": "The blank only adds HfO₂ to HfO₂, which should shift nothing, yet its vacuum step lies 0.26 ± 0.05 V from that of the stack with no layer, for an unknown cause. So the zero of these shifts is unsure by about that much, and those from the blank were mostly more negative than the measured ones.", "threshold_shift_of_all_cells_V": {"mean": -0.373, "standard_error": 0.077, "cells": 128, "mean_from_the_stack_with_no_layer": -0.108}, "r2SCAN": {"vacuum_step_hafnia_less_silica_eV": -1.39, "slab_gap_eV": 3.701, "highest_filled_state_shares": {"O": 0.92, "Si": 0.03, "Hf": 0.01, "Lu": 0.04, "Y": 0.0}, "lowest_empty_state_shares": {"O": 0.48, "Si": 0.0, "Hf": 0.37, "Lu": 0.02, "Y": 0.12}, "threshold_shift_V": -0.072, "largest_force_left_eV_per_angstrom": 0.078, "dopants": {"Lu": {"effective_coordination_number": 5.33, "oxygen_bond_angstrom": 2.207, "share_of_its_oxygens_on_Si": 0.5, "share_of_its_oxygens_on_Hf": 0.6}, "Y": {"effective_coordination_number": 5.17, "oxygen_bond_angstrom": 2.277, "share_of_its_oxygens_on_Si": 0.43, "share_of_its_oxygens_on_Hf": 0.57}}, "Si_O_Si_bridges": 42, "oxygens_on_one_Si": 12, "O_O_bonds": 0}, "structure_from_the_learned_potentials": {"cell_angstrom": [10.5, 10.5, 29.0], "elements": "O Si O O O O O O O O O O O Si Si Si O O Si Si O O O O Si Si O Si Si O Si O Si O O O O Si O Si Si O O O Si O O O O O Si O O O O O O O Si O Si O Si O O Si Si Si Si O O O Hf O O Hf Hf O O O O O O O O O O O O Hf O O O Hf O Hf O O O O O O Hf O Hf O O Hf Hf Hf O O Hf O O O Hf Hf O O O O Hf O Hf Hf O Hf O Hf O Hf O O Hf Hf O O O Hf O O O Hf Lu Lu O O Lu O O O O O Y Y O Y Y O Lu O O O", "tags": "01100111000100001100110111110001100100111000001010010110000111100011001111121122222111212221111211212221112211212222112211212122112221122211121211111111111111111111", "positions_angstrom": [[9.02, 7.674, 6.075], [9.866, 7.939, 11.469], [2.602, 7.686, 10.992], [6.569, 7.898, 8.685], [5.704, 0.952, 7.726], [4.564, 6.054, 12.904], [7.13, 5.9, 12.872], [2.782, 1.702, 9.635], [7.184, 9.766, 6.137], [5.627, 4.313, 5.509], [6.888, 3.154, 7.393], [1.902, 5.152, 10.2], [9.786, 10.264, 6.034], [10.114, 6.482, 6.413], [3.222, 9.884, 6.355], [6.782, 3.162, 5.765], [9.272, 3.305, 13.817], [3.137, 6.253, 15.322], [4.653, 4.762, 6.774], [9.652, 3.538, 6.049], [5.712, 6.035, 10.448], [2.363, 8.899, 13.121], [3.261, 10.345, 7.907], [5.703, 2.665, 9.795], [5.835, 5.55, 11.988], [1.805, 6.786, 9.932], [1.976, 9.73, 10.006], [0.256, 3.915, 13.778], [9.175, 4.836, 8.671], [6.327, 1.685, 5.275], [5.993, 0.391, 6.202], [7.065, 10.097, 10.244], [2.006, 9.198, 11.575], [0.166, 2.249, 5.908], [3.303, 5.57, 6.35], [8.762, 6.559, 18.229], [5.41, 5.811, 7.74], [2.508, 6.942, 6.767], [6.994, 9.36, 12.911], [5.389, 2.556, 11.375], [7.719, 8.865, 9.413], [2.224, 7.022, 8.359], [3.272, 8.268, 6.274], [9.987, 6.098, 8.005], [8.67, 9.215, 6.565], [1.891, 0.118, 5.734], [8.495, 8.072, 10.614], [4.352, 3.371, 7.611], [5.992, 1.214, 12.007], [10.084, 5.055, 5.602], [0.534, 0.724, 6.437], [9.825, 4.354, 10.072], [1.067, 7.062, 6.055], [1.086, 2.782, 11.207], [9.61, 7.531, 13.038], [8.748, 9.251, 8.187], [8.274, 3.358, 5.193], [9.363, 3.619, 7.632], [5.638, 2.512, 8.2], [3.808, 2.7, 11.755], [7.179, 0.056, 11.845], [6.027, 3.878, 12.104], [0.688, 4.365, 10.932], [4.597, 10.316, 5.635], [0.81, 0.624, 8.066], [6.348, 6.304, 8.94], [2.5, 1.943, 11.205], [4.562, 5.925, 14.549], [2.168, 0.381, 8.956], [7.698, 5.417, 8.935], [0.264, 9.311, 11.713], [0.251, 7.023, 10.455], [1.985, 5.019, 19.412], [0.204, 3.714, 20.082], [8.503, 1.417, 18.516], [1.975, 0.887, 23.374], [0.049, 7.725, 18.346], [7.611, 8.592, 16.088], [3.724, 7.286, 23.806], [3.724, 10.092, 23.746], [7.223, 10.094, 23.754], [7.226, 2.036, 23.804], [3.725, 4.843, 23.752], [10.416, 7.572, 16.234], [6.492, 4.962, 17.557], [6.147, 6.881, 19.239], [8.964, 4.89, 21.798], [3.712, 5.851, 18.547], [8.973, 7.611, 21.99], [8.974, 0.889, 23.376], [5.473, 10.138, 21.793], [4.074, 0.132, 19.192], [0.754, 4.841, 15.015], [6.809, 6.96, 17.103], [1.813, 0.728, 18.067], [1.975, 6.137, 23.378], [0.141, 8.926, 20.147], [2.346, 9.066, 15.935], [8.963, 10.138, 21.792], [0.313, 6.27, 19.881], [7.222, 4.845, 23.76], [5.473, 4.889, 21.797], [5.476, 0.888, 23.378], [3.65, 3.786, 20.084], [5.307, 8.9, 19.412], [1.846, 3.48, 18.001], [3.724, 2.034, 23.804], [0.225, 3.474, 22.278], [1.681, 0.461, 16.047], [2.085, 9.977, 19.686], [1.972, 4.885, 21.796], [5.58, 2.876, 18.536], [3.726, 8.723, 22.275], [1.975, 2.359, 21.987], [5.475, 7.61, 21.993], [1.972, 10.134, 21.791], [7.379, 3.052, 17.798], [3.073, 7.392, 17.095], [0.222, 10.093, 23.744], [0.225, 7.286, 23.804], [3.59, 8.481, 20.269], [0.269, 0.949, 19.944], [0.225, 8.722, 22.274], [1.937, 8.504, 18.358], [7.224, 3.479, 22.281], [9.156, 5.092, 19.716], [7.226, 7.287, 23.807], [3.725, 3.474, 22.278], [10.468, 1.53, 16.563], [0.187, 2.26, 18.446], [0.226, 2.034, 23.803], [8.973, 6.14, 23.381], [5.477, 2.361, 21.992], [1.377, 6.099, 17.662], [9.037, 10.312, 19.719], [5.476, 6.138, 23.382], [8.975, 2.362, 21.99], [0.223, 4.844, 23.749], [4.926, 8.213, 17.519], [5.432, 4.94, 19.432], [9.492, 9.486, 17.95], [1.974, 7.608, 21.989], [3.139, 1.833, 16.076], [7.224, 8.728, 22.278], [0.878, 8.226, 14.406], [2.676, 3.781, 15.42], [5.702, 6.837, 15.248], [7.351, 4.079, 20.008], [7.579, 7.68, 14.032], [1.346, 2.684, 13.956], [7.234, 9.309, 20.01], [4.744, 4.317, 14.848], [7.423, 2.312, 15.982], [2.116, 0.601, 12.011], [7.246, 4.007, 14.371], [8.727, 0.122, 16.25], [8.034, 5.74, 15.509], [0.006, 0.975, 12.815], [3.666, 2.083, 18.344], [0.466, 4.858, 12.459], [9.898, 5.539, 16.435], [9.326, 3.94, 17.949], [8.575, 0.811, 12.114], [0.067, 10.253, 14.717]]}, "structure_after_r2SCAN": {"cell_angstrom": [10.5, 10.5, 29.0], "elements": "O Si O O O O O O O O O O O Si Si Si O O Si Si O O O O Si Si O Si Si O Si O Si O O O O Si O Si Si O O O Si O O O O O Si O O O O O O O Si O Si O Si O O Si Si Si Si O O O Hf O O Hf Hf O O O O O O O O O O O O Hf O O O Hf O Hf O O O O O O Hf O Hf O O Hf Hf Hf O O Hf O O O Hf Hf O O O O Hf O Hf Hf O Hf O Hf O Hf O O Hf Hf O O O Hf O O O Hf Lu Lu O O Lu O O O O O Y Y O Y Y O Lu O O O", "tags": "01100111000100001100110111110001100100111000001010010110000111100011001111121122222111212221111211212221112211212222112211212122112221122211121211111111111111111111", "positions_angstrom": [[9.02, 7.674, 6.075], [9.888, 7.966, 11.45], [2.65, 7.703, 10.94], [6.569, 7.898, 8.685], [5.704, 0.952, 7.726], [4.528, 6.213, 12.816], [7.101, 6.065, 12.713], [2.817, 1.696, 9.617], [7.184, 9.766, 6.137], [5.627, 4.313, 5.509], [6.888, 3.154, 7.393], [1.918, 5.169, 10.174], [9.786, 10.264, 6.034], [10.114, 6.482, 6.413], [3.222, 9.884, 6.355], [6.782, 3.162, 5.765], [9.339, 3.228, 13.592], [3.126, 6.57, 15.195], [4.653, 4.762, 6.774], [9.652, 3.538, 6.049], [5.619, 6.052, 10.378], [2.56, 8.945, 13.059], [3.261, 10.345, 7.907], [5.724, 2.727, 9.783], [5.775, 5.656, 11.925], [1.821, 6.798, 9.919], [1.928, 9.75, 10.01], [0.295, 3.9, 13.758], [9.175, 4.836, 8.671], [6.327, 1.685, 5.275], [5.993, 0.391, 6.202], [6.933, 10.105, 10.144], [2.086, 9.198, 11.554], [0.166, 2.249, 5.908], [3.303, 5.57, 6.35], [8.727, 6.973, 18.012], [5.41, 5.811, 7.74], [2.508, 6.942, 6.767], [7.082, 9.538, 12.826], [5.384, 2.647, 11.355], [7.692, 8.892, 9.388], [2.224, 7.022, 8.359], [3.272, 8.268, 6.274], [9.987, 6.098, 8.005], [8.67, 9.215, 6.565], [1.891, 0.118, 5.734], [8.53, 8.189, 10.601], [4.352, 3.371, 7.611], [6.0, 1.312, 11.976], [10.084, 5.055, 5.602], [0.534, 0.724, 6.437], [9.826, 4.385, 10.085], [1.067, 7.062, 6.055], [1.105, 2.807, 11.149], [9.599, 7.546, 12.996], [8.748, 9.251, 8.187], [8.274, 3.358, 5.193], [9.363, 3.619, 7.632], [5.638, 2.512, 8.2], [3.805, 2.783, 11.714], [7.168, 0.163, 11.689], [5.991, 3.985, 12.086], [0.71, 4.395, 10.914], [4.597, 10.316, 5.635], [0.81, 0.624, 8.066], [6.348, 6.304, 8.94], [2.529, 1.975, 11.177], [4.561, 6.192, 14.463], [2.168, 0.381, 8.956], [7.698, 5.417, 8.935], [0.351, 9.28, 11.816], [0.268, 7.052, 10.437], [1.962, 5.467, 19.163], [0.208, 4.152, 19.833], [8.496, 1.888, 18.377], [1.954, 1.358, 23.13], [0.011, 8.154, 18.118], [7.622, 8.87, 15.902], [3.703, 7.757, 23.562], [3.703, 10.564, 23.503], [7.202, 10.566, 23.51], [7.205, 2.507, 23.561], [3.704, 5.315, 23.508], [10.394, 7.962, 16.009], [6.488, 5.385, 17.385], [6.113, 7.313, 19.053], [8.944, 5.361, 21.554], [3.699, 6.293, 18.308], [8.952, 8.082, 21.746], [8.953, 1.36, 23.133], [5.452, 10.609, 21.549], [4.056, 0.538, 18.968], [0.661, 4.886, 14.98], [6.73, 7.375, 16.988], [1.787, 1.163, 17.811], [1.954, 6.609, 23.135], [0.113, 9.366, 19.907], [2.288, 9.547, 15.725], [8.943, 10.61, 21.548], [0.285, 6.706, 19.647], [7.202, 5.317, 23.516], [5.453, 5.361, 21.553], [5.455, 1.36, 23.134], [3.626, 4.236, 19.854], [5.279, 9.336, 19.23], [1.865, 3.906, 17.731], [3.703, 2.505, 23.56], [0.204, 3.946, 22.034], [1.673, 0.983, 15.743], [2.032, 10.412, 19.428], [1.951, 5.357, 21.552], [5.574, 3.302, 18.342], [3.706, 9.195, 22.032], [1.954, 2.83, 21.743], [5.454, 8.082, 21.749], [1.951, 10.606, 21.547], [7.37, 3.457, 17.595], [3.056, 7.856, 16.864], [0.201, 10.564, 23.5], [0.204, 7.757, 23.56], [3.55, 8.915, 20.036], [0.273, 1.372, 19.709], [0.204, 9.194, 22.03], [1.901, 8.918, 18.135], [7.204, 3.95, 22.037], [9.138, 5.519, 19.481], [7.205, 7.758, 23.563], [3.704, 3.946, 22.034], [10.414, 1.908, 16.351], [0.175, 2.673, 18.21], [0.205, 2.506, 23.559], [8.952, 6.611, 23.138], [5.456, 2.832, 21.748], [1.354, 6.522, 17.429], [9.011, 10.756, 19.488], [5.455, 6.61, 23.138], [8.954, 2.834, 21.746], [0.202, 5.315, 23.506], [4.908, 8.66, 17.319], [5.404, 5.354, 19.224], [9.447, 9.912, 17.724], [1.954, 8.079, 21.745], [3.245, 2.221, 15.966], [7.203, 9.199, 22.034], [0.844, 8.63, 14.218], [2.684, 4.18, 15.482], [5.688, 7.159, 15.104], [7.339, 4.508, 19.798], [7.583, 7.825, 13.92], [1.406, 2.704, 14.021], [7.222, 9.74, 19.787], [4.769, 4.622, 14.85], [7.416, 2.608, 15.815], [2.115, 0.666, 12.001], [7.313, 4.156, 14.161], [8.701, 0.456, 15.974], [8.055, 5.888, 15.228], [-0.07, 1.164, 12.572], [3.675, 2.472, 18.169], [0.561, 4.859, 12.454], [9.863, 5.938, 16.22], [9.306, 4.358, 17.722], [8.582, 0.919, 11.728], [-0.027, 10.599, 14.5]]}, "run_times": ["melt and quench of 2 cells with the learned potential PET-MAD, 64 runs (164 atoms): 2,047 to 5,212 s each on 4 vCPUs (AMD EPYC, Intel Xeon).", "r²SCAN relaxation, 128 runs (164 atoms): 135 to 1,045 s each on 16 vCPUs (AMD EPYC, Intel Xeon).", "HSE06 single point, 4 runs (164 atoms): 810 to 1,024 s each on 16 vCPUs (Intel Xeon)."]}